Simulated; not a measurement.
{"formula": "SnIrO4", "space_group": "Cmmm", "property": "orbital make-up of the electronic states", "method": {"name": "r²SCAN, with Löwdin's projections of the states", "program": "our DFT code", "known_error": "In our tests on 61 crystals, our DFT code and VASP agreed within 0.05 eV on a centre and 1 point on a share nine times in ten, but another choice of orbitals often changes a share by 10 to 60% of itself, and typically moves a centre by 0.1 eV, or by 0.3 for an early metal's d and 0.7 for a metal's p."}, "notes": ["Our DFT code projects the states on free atoms' orbitals, made orthogonal by Löwdin's method, and our own script averages over energy, so counts and shares are approximate.", "A shell's centre is the mean energy of the middle 80% of its filled states, over all its element's atoms, and its marks are the means around their 10% and 90% points. Its count includes its share of the bonds, so a formally empty shell has one too.", "What a shell has below the lowest energy that is counted, as in the 2s bands of N, O and F, is left out, so its count can be short.", "Energies are from the Fermi level, and states are counted down to −12 eV, or −17 for Sn 5s. A shell may have gaps between its marks, so its centre is a mean and needn't be a level. Weight in a distant band can pull a mark far out, and the centre too.", "Densities of states are of both spins, and are converged to about 5%, except beside narrow peaks and in dips. Those at the Fermi level are averaged over about 0.1 eV, so beside a steep edge they take in its tail.", "The rest of the states lies in shells that aren't named, such as most elements' outer s, or in no orbital, as between the atoms. Most metals' empty p shells aren't projected on, so their neighbours' counts and shares take in part of that weight.", "These states are calculated without spin–orbit coupling, which would split Ir 5d and Sn 5p.", "The remaining notes are on the crystal's structure and ground state.", "Without a U, r²SCAN can turn an insulating oxide or halide with moments into a metal.", "The magnetic orders were compared without spin–orbit coupling, which is strong on Ir, and can change which is lowest.", "r²SCAN can give a metal moments that are too large, or that the real one lacks, and can choose the wrong order."], "structure": {"cell": {"a": 6.562, "b": 6.565, "c": 3.196}, "sites": [["Sn", "2a", 0, 0, 0], ["Ir", "2c", 0.5, 0, 0.5], ["O", "4h", 0.1966, 0, 0.5], ["O", "4i", 0, 0.3161, 0]], "relaxed_in": "r²SCAN", "starting_structure": "a calculated one from the Open Quantum Materials Database"}, "values": {"filled_shells": {"Sn 5s": {"electrons_per_atom": 0.6, "centre_eV": -8.33, "lower_mark_eV": -9.3, "upper_mark_eV": -3.7}, "Sn 5p": {"electrons_per_atom": 0.8, "centre_eV": -5.94, "lower_mark_eV": -7.9, "upper_mark_eV": -2.7}, "Ir 5d": {"electrons_per_atom": 6.7, "centre_eV": -3.37, "lower_mark_eV": -7.5, "upper_mark_eV": -0.5}, "O 2p": {"electrons_per_atom": 4.9, "centre_eV": -4.73, "lower_mark_eV": -7.8, "upper_mark_eV": -2.1}}, "states_at_the_fermi_level_per_eV_per_atom": 0.14, "mean_states_per_eV_per_atom_in_ranges_from_the_fermi_level": {"−1.5 to 0 eV": 0.5, "−0.3 to 0 eV": 0.35, "0 to 0.3 eV": 0.21, "0 to 1.5 eV": 0.12}, "shares_at_the_fermi_level_percent": {"Ir 5d": 60, "O 2p": 37, "Sn 5p": 1, "Sn 5s": 1, "the rest": 2}, "states_at_the_fermi_level_per_eV_per_atom_of_its_element": {"Sn 5s": 0.006, "Sn 5p": 0.009, "Ir 5d": 0.5, "O 2p": 0.075}}, "ground_state": {"method": "r²SCAN", "program": "our DFT code", "energy_above_hull_meV_per_atom": 94, "magnetic_order": "antiferromagnetic"}, "notes_on_the_results": {"notes": ["Within 1.5 eV of the Fermi level the density of states, per eV and atom and averaged over about 0.1 eV, is highest (0.73) at −1.05 eV. It stays above half of that from −1.58 to −0.88 eV, which reaches beyond those 1.5 eV. Within 1.5 eV of the Fermi level it is lowest (0.008) at +0.95 eV.", "The remaining notes are on the crystal's structure and ground state.", "The crystal's relaxation began in space group P2/m with 6 atoms in the primitive cell, and ended within 0.03 Å of the higher symmetry of space group Cmmm.", "Spin–orbit coupling takes the ground state's density of states at the Fermi level from 0.14 to 0.25 per eV per atom."]}, "run_times": {"this_property": ["Our DFT code, r²SCAN single point with density of states (12 atoms, 352 k-points, 2,058-point k-mesh for the density of states, spin-polarised): 34 s on 16 vCPUs (AMD EPYC)."]}}